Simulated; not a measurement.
{"formula": "RuIrZn6", "space_group": "Pmm2", "property": "Mössbauer parameters", "of": {"nucleus": "193Ir"}, "method": {"name": "r²SCAN", "program": "dft", "known_error": "These runs use's own PAW data, which differ from the ground state's."}, "notes": ["Spin–orbit coupling is left out, which can move the gradients at and beside Ir. In our tests it moved some heavy elements' by next to nothing, and Bi's in Bi₂Se₃ by over half."], "values": {"sites": {"Ir": {"isomer_shift_mm_per_s": -0.55, "quadrupole_splitting_mm_per_s": -0.92, "Vzz_1e21_V_per_m2": -5.95, "asymmetry": 0.19, "Vzz_axis": "along c"}}}, "structure": {"cell": {"a": 4.25, "b": 5.255, "c": 4.85}, "sites": [["Ru", "1a", 0, 0, 0], ["Ir", "1d", 0.5, 0.5, 0.3231], ["Zn", "1b", 0, 0.5, 0.0104], ["Zn", "1c", 0.5, 0, 0.3072], ["Zn", "2g", 0, 0.2443, 0.5046], ["Zn", "2h", 0.5, 0.2526, 0.8199]], "relaxed_in": "r²SCAN", "starting_structure": "a calculated one from the Open Quantum Materials Database"}, "ground_state": {"method": "r²SCAN", "program": "dft", "energy_above_hull_meV_per_atom": 28, "magnetic_order": "none"}, "notes_on_the_results": {"notes": ["The parameters are for atoms at rest. Velocities are for the γ ray of 73 keV. The splitting has the sign of eQVzz, for the ground level's tabulated quadrupole moment Q of +751 mb (Stone, IAEA, INDC(NDS)-0833, 2021).", "By Löwdin's projections in the DFT code, Ir's d orbitals hold 8.64 electrons, and dxy + dx²−y² − (dxz + dyz)/2 − dz² is +0.01, with z along the axis of Vzz. These counts move charge from anions to cations, so they compare only between sites with like neighbours, and to about 0.03 electron. A positive imbalance makes Vzz more positive, but uneven p orbitals, which aren't counted, often outweigh it.", "The isomer shift is against Ir metal, from the density at the nucleus by a straight line that is fitted to the measured shifts of 7 sites. So few sites make the known error itself unsure, and five of them are complex ions, which we calculated in salts of our own choice."]}, "run_times": {"this_property": ["r²SCAN single point with electric field gradients (8 atoms, 3,640 k-points): 68 s on 4 vCPUs (Intel Xeon).", "r²SCAN single point with electric field gradients on a coarser k-mesh as a check (8 atoms, 1,760 k-points): 38 s on 4 vCPUs (Intel Xeon).", "r²SCAN single point (8 atoms, 784 k-points): 54 s on 4 vCPUs (AMD EPYC).", "Together these used 11 vCPU-minutes."]}}